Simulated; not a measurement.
{"formula": "Sm(SO4)(OH)", "space_group": "P2_1/c", "property": "relaxed structure and formation energy", "method": {"name": "r²SCAN", "program": "our DFT code", "known_error": "On compounds of trivalent lanthanides with 4f in the core in our tests, it missed measured volumes by 1.5% and five formation enthalpies by 0.1 eV per atom on average. Its competing phases and elements may have used any of our builds. Put on one zero, their energies agreed within 0.13 meV per atom in nine of ten, but about one magnetic run in fifty ended in another state."}, "notes": ["The hull is built from a list of measured and predicted phases of these elements, in the same method. Most of those were relaxed by a learned potential and then loosely by DFT, which in a few left the potential's cell as it was.", "A label such as O1 counts that element's sites, in the structure's order.", "Our list of phases has no other structure of this formula, so none was compared.", "Sm is calculated as trivalent, with its 4f electrons held in the core, so their moment and levels are left out. Its PAW file is pslibrary's, regenerated with an added f projector that was set by agreement with VASP.", "Holding 4f in the core leaves false steps in formation energy from one lanthanide to the next. In our tests against measurement, and relative to La₂O₃, the sesquioxides in plain r²SCAN are bound too weakly by 0.4 eV for each Pr, 0.25 for Nd and 0.1 for Sm, and too strongly by up to 0.1 for Tb to Er and 0.2 for Tm. Gd's and Lu's, with 4f in the valence, are 0.15 and 0.2 too weak on that scale. The steps are smaller in alloys. The energy above the hull mostly cancels these steps. A frozen 4f shell overstates the lanthanides' contraction. In our r²SCAN tests against measured cells, insulators' volumes were typically 2% too large with Pr or Nd and 1 to 2% too small with Dy to Tm, against 0.5% too large with Y, La or Lu. Sm's empty 4f level may really lie below the conduction band, and narrow the gap.", "The gap in r²SCAN is usually too narrow, unless a real 4f level lies inside it."], "structure": {"cell": {"a": 4.442, "b": 12.347, "c": 6.966, "beta": 111.25}, "sites": [["Sm", "4e", 0.165, 0.0629, 0.302], ["H", "4e", 0.2113, 0.6542, 0.9774], ["S", "4e", 0.4087, 0.1466, 0.8891], ["O", "4e", 0.1978, 0.0686, 0.9498], ["O", "4e", 0.2318, 0.2483, 0.8228], ["O", "4e", 0.2357, 0.5837, 0.0429], ["O", "4e", 0.295, 0.6655, 0.4344], ["O", "4e", 0.4757, 0.0978, 0.7152]], "relaxed_in": "r²SCAN", "before_relaxation": {"source": "a measured one from the Crystallography Open Database", "space_group": "P2_1/c", "cell": {"a": 4.435, "b": 12.301, "c": 6.97, "beta": 111.15}, "sites": [["Sm", "4e", 0.1626, 0.0631, 0.3016], ["H", "4e", 0.194, 0.647, 0.996], ["S", "4e", 0.4096, 0.1467, 0.8902], ["O", "4e", 0.1981, 0.0695, 0.9512], ["O", "4e", 0.2307, 0.248, 0.8219], ["O", "4e", 0.2339, 0.5838, 0.0409], ["O", "4e", 0.2952, 0.6665, 0.4343], ["O", "4e", 0.4785, 0.097, 0.718]]}}, "values": {"formation_energy_eV_per_atom": -2.286, "energy_above_hull_meV_per_atom": 0, "band_gap_eV": 6.31, "gap_is_direct": false, "least_direct_gap_eV": 6.56, "density_g_per_cm3": 4.91, "volume_Å3_per_atom": 11.13, "magnetic_order_without_4f_moments": "none", "dimensions_of_bonding": 3, "is_polar": false, "nearest_neighbours_Å": {"H–O": 0.97, "S–O": 1.46, "Sm–O": 2.35}, "neighbours": {"Sm": "9 O at 2.35 to 2.74 Å [1 more O at 3.44 Å]", "H": "1 O at 0.97 Å, facing 1 O at 2.29 Å (O–H···O 159°)", "S": "4 O (2 at 1.46, 1 at 1.48 and 1 at 1.51 Å)", "O1 and O5": "1 S at 1.48 to 1.51 Å and 2 Sm at 2.50 to 2.74 Å", "O2 and O4": "1 S at 1.46 Å and 1 Sm at 2.35 to 2.46 Å", "O3": "1 H at 0.97 Å and 3 Sm (2 at 2.41 and 1 at 2.50 Å)"}, "shortest_distances_of_other_pairs_Å": {"Sm–Sm": 3.6}, "lowest_mixture_of_other_formulas": [{"formula": "Sm2(SO4)3", "space_group": "C2/c", "share_of_atoms": 0.531, "formation_energy_eV_per_atom": -2.319, "structure_is_from": "the Materials Project"}, {"formula": "Sm2O2(SO4)", "space_group": "C2/c", "share_of_atoms": 0.281, "formation_energy_eV_per_atom": -2.939, "structure_is_by_analogy": true}, {"formula": "H2O", "space_group": "Cmc2_1", "share_of_atoms": 0.188, "formation_energy_eV_per_atom": -1.045, "structure_is_from": "the Materials Project"}], "energy_above_that_mixture_meV_per_atom": -31}, "measured": ["Measured at 100 K: a = 4.435 Å, b = 12.301 Å, c = 6.970 Å and β = 111.15° (Zehnder et al., Inorganic Chemistry, 2011; COD 4324280). The relaxed volume is 0.4% larger. In the measured cell, the relaxed fractional coordinates put every atom but H within 0.03 Å of its measured place, and every H within 0.20 Å. A measured place of H is often rough, above all where it was found with X-rays, which hardly see H and put it too near the atom that it is bonded to.", "Measured: volume 11.08 Å³/atom (100 K, diffraction)."], "notes_on_the_results": {"notes": ["DFT reaches this structure both by itself and after a learned potential has taken the relaxation's first steps. No distortion of lower symmetry was looked for, except any that an order of spins or orbitals brings, so the crystal may be unstable against one.", "Through its 9 O, Sm shares a face with 1 Sm, edges with 2 Sm, and corners with 2 Sm and 6 S. Through its 4 O, S shares corners with 6 Sm.", "The formation energy is relative to rhombohedral Sm, H₂ molecules, orthorhombic S₈ and O₂ molecules.", "The relaxed crystal is itself among the listed phases, one from the Materials Project, and the Materials Project or the COD lists a sample in its space group.", "No moments survive from a start with parallel spins.", "The band gap is indirect, from the zone-boundary point k = (0.5, 0.5, −0.5) to Γ. The least direct gap lies at a point near k = (0, 0.15, 0). Here k is in the reciprocal axes of the conventional cell."]}, "run_times": {"relaxation_and_ground_state": ["The learned potential PET-OMat, first guess at the structure, which DFT may not use (32 atoms): 12 s on 4 vCPUs (AMD EPYC).", "Our DFT code, r²SCAN single point, 3 runs (32 atoms): from 11 s (24 k-points, spin-polarised) to 17 s (108 k-points) on 16 vCPUs (AMD EPYC), summing to 39 s.", "Our DFT code, r²SCAN relaxation, 2 runs (32 atoms, 24 k-points): 12 s (8 steps) and 12 s (7 steps) on 16 vCPUs (AMD EPYC).", "Our DFT code, r²SCAN single point with band energies, 3 runs (32 atoms, 30 k-points): from 7 s (bands at 8 k-points) to 18 s (bands at 83 k-points) on 16 vCPUs (AMD EPYC), summing to 36 s.", "Together these used 27 vCPU-minutes."]}}